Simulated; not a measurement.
{"formula": "CuMgPtO4", "space_group": "Imma", "property": "relaxed structure and formation energy", "method": {"name": "r²SCAN+U (U = 3 eV on Cu)", "program": "our DFT code", "known_error": "On oxides, oxysalts and halides of mono- and divalent Cu in our tests, each left out of the fit of its elements' energies, it missed measured formation enthalpies by 0.02 eV per atom on average. Its competing phases and elements may have used any of our builds. Put on one zero, their energies agreed within 0.13 meV per atom in nine of ten, but about one magnetic run in fifty ended in another state."}, "notes": ["A learned potential took the relaxation's first steps, and DFT finished it. No distortion of lower symmetry was looked for, except any that an order of spins or orbitals brings, so the crystal may be unstable against one.", "The values with spin–orbit coupling rest on a further run, with no atom moved and the spins started along c. All the others leave it out. In our tests on six compounds, our DFT code and VASP differed by 0.01 eV per atom on average in the coupling's effect on the formation energy.", "The hull is built from a list of measured and predicted phases of these elements, in the same method. Most of those were relaxed by a learned potential and then loosely by DFT, which in a few left the potential's cell as it was.", "The energies of the metals with a U, and of O₂, F₂ and Cl₂, each have a shift that is fitted to measured formation enthalpies.", "A label such as O1 counts that element's sites, in the structure's order.", "Our list of phases has no other structure of this formula, so none was compared.", "Its gap is called direct or indirect in the zone of the magnetic cell, which is twice as large as the crystal's primitive cell and folds its bands.", "In our tests on ten oxides and oxychlorides of divalent Cu, the gap in r²SCAN with a U missed measured ones by 0.4 eV on average, and was from 1.0 too narrow to 0.4 too wide.", "r²SCAN+U can choose the wrong magnetic order, or give one to a crystal that really has none.", "Where Cu is beyond divalent, the gap and the moments can be false: r²SCAN with a U gave both to LaCuO₃, whose films are paramagnetic metals (Wang et al., arXiv:2504.07369, 2025)."], "caution": "Some of these results are doubtful; see the notes after them.", "values": {"formation_energy_eV_per_atom": -1.415, "energy_above_hull_meV_per_atom": 30, "band_gap_eV": 1.86, "gap_is_direct": false, "least_direct_gap_eV": 1.88, "density_g_per_cm3": 7.34, "volume_Å3_per_atom": 11.22, "magnetic_order": "antiferromagnetic", "kind_of_order_is_decided_in_this_method": true, "net_moment_μB_per_formula_unit": 0.0, "formation_energy_with_spin_orbit_eV_per_atom": -1.428, "band_gap_with_spin_orbit_eV": 1.83, "dimensions_of_bonding": 3, "is_polar": false, "nearest_neighbours_Å": {"Cu–O": 1.98, "Mg–O": 1.98, "Pt–O": 2.02}, "neighbours": {"Cu": "6 O (4 at 1.98 and 2 at 2.43 Å) [CuO₆ octahedron, uneven bonds, angles 82 to 98°]", "Mg": "4 O (2 at 1.98 and 2 at 2.00 Å) [MgO₄ tetrahedron, angles 105 to 117°]", "Pt": "6 O at 2.02 Å [PtO₆ octahedron, angles 81 to 99°]", "O1": "2 Cu at 1.98 Å, 1 Mg at 2.00 Å and 1 Pt at 2.02 Å", "O2": "1 Mg at 1.98 Å, 2 Pt at 2.02 Å and 1 Cu at 2.43 Å"}, "shortest_distances_of_other_pairs_Å": {"Cu–Cu": 2.89, "Pt–Pt": 3.04, "Cu–Pt": 3.06, "Mg–Mg": 3.34, "Mg–Pt": 3.42, "Cu–Mg": 3.47}, "lowest_mixture_of_other_formulas": [{"formula": "CuMgPt2O6", "space_group": "Cmmm", "share_of_atoms": 0.476, "formation_energy_eV_per_atom": -1.243, "structure_is_by_analogy": true}, {"formula": "Mg2PtO4", "space_group": "C2", "share_of_atoms": 0.333, "formation_energy_eV_per_atom": -2.094, "structure_is_by_analogy": true}, {"formula": "CuO", "space_group": "C2/c", "share_of_atoms": 0.191, "formation_energy_eV_per_atom": -0.813, "structure_is_from": "the Materials Project"}], "energy_above_that_mixture_meV_per_atom": 30}, "structure": {"cell": {"a": 5.786, "b": 6.085, "c": 8.923}, "sites": [["Cu", "4c", 0.25, 0.25, 0.25], ["Mg", "4e", 0, 0.25, 0.6569], ["Pt", "4a", 0, 0, 0], ["O", "8h", 0, 0.0302, 0.226], ["O", "8i", 0.2272, 0.25, 0.9779]], "relaxed_in": "r²SCAN+U (U = 3 eV on Cu)", "before_relaxation": {"source": "a calculated one from the Alexandria database", "space_group": "Imma", "cell": {"a": 5.831, "b": 6.166, "c": 9.096}, "sites": [["Cu", "4c", 0.25, 0.25, 0.25], ["Mg", "4e", 0, 0.25, 0.6617], ["Pt", "4a", 0, 0, 0], ["O", "8h", 0, 0.033, 0.224], ["O", "8i", 0.2268, 0.25, 0.972]]}}, "notes_on_the_results": {"notes": ["Through its 6 O, Cu shares edges with 2 Cu and 4 Pt, and corners with 6 Mg. Through its 4 O, Mg shares corners with 6 Cu and 6 Pt. Through its 6 O, Pt shares edges with 4 Cu and 2 Pt, and corners with 6 Mg.", "The formation energy is relative to Cu's fitted energy, hcp Mg, fcc Pt and O₂'s fitted energy.", "Occupations of the d shells' natural orbitals, out of 1 for each spin, with U = 3 eV on Cu: Cu, majority 1.00 × 3, 0.99 × 2 and minority 1.00 × 3, 0.99, 0.35.", "The electrons with a U may settle in several states, and this is the lowest that a search found in this cell."]}, "run_times": {"relaxation_and_ground_state": ["The learned potential PET-MAD, first guess at the structure, which DFT may not use (14 atoms): 10 s on 4 vCPUs (AMD EPYC).", "Our DFT code, r²SCAN+U single point, 10 runs: from 6 s (14 atoms, 72 k-points, light settings) to 25 s (28 atoms, 36 k-points, spin-polarised, light settings) on 4 vCPUs (AMD EPYC), summing to 2.7 min.", "Our DFT code, r²SCAN+U single point, 9 runs (spin-polarised): from 11 s (28 atoms, 32 k-points, light settings) to 41 s (28 atoms, 180 k-points) on 16 vCPUs (AMD EPYC), summing to 2.8 min.", "Our DFT code, r²SCAN+U search for the lowest filling of the orbitals, 2 runs (spin-polarised, light settings): 12 s (14 atoms, 16 k-points) and 29 s (28 atoms, 8 k-points) on 4 vCPUs (AMD EPYC).", "Our DFT code, r²SCAN+U relaxation (14 atoms, 72 k-points, spin-polarised, 6 steps): 14 s on 16 vCPUs (AMD EPYC).", "Our DFT code, r²SCAN+U single point with band energies, 4 runs (28 atoms, spin-polarised): from 16 s (24 k-points, bands at 11 k-points) to 70 s (180 k-points, bands at 77 k-points) on 16 vCPUs (AMD EPYC), summing to 3.3 min.", "Our DFT code, r²SCAN+U+SOC single point with band energies (28 atoms, 24 k-points, bands at 11 k-points): 35 s on 16 vCPUs (AMD EPYC).", "Together these used 2.1 vCPU-hours."]}}